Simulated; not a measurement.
{"formula": "AgBr", "space_group": "Fm-3m", "property": "the elastic constants, and the bulk, shear and Young's moduli, in a hybrid", "method": {"name": "small strains in a hybrid, starting from the crystal as relaxed in r²SCANh", "program": "dft", "run_in": "r²SCANh", "as_run": ["The DFT code strained the relaxed crystal in r²SCANh. Its stresses are corrected for a coarse k-mesh by runs of r²SCAN."], "in_general": "The crystal is strained slightly along each independent direction, in the hybrid that relaxed it and its own magnetic order. Each cell's atoms are relaxed on a coarse k-mesh, and r²SCAN's change of stress on a fine one corrects for that, except in a magnetic or correlated insulator, or where a strain nearly closes r²SCAN's gap. The moduli are Hill's means at 0 K. The DFT code relaxes the crystal and each strained cell's atoms, and gives the stresses. Our own scripts combine them and fit the constants."}, "notes": ["The DFT code strained the relaxed crystal in r²SCANh. Its stresses are corrected for a coarse k-mesh by runs of r²SCAN."], "structure": {"cell": {"a": 5.792}, "sites": [["Ag", "4a", 0, 0, 0], ["Br", "4b", 0.5, 0.5, 0.5]], "relaxed_in": "r²SCANh", "starting_structure": "a measured one from the Crystallography Open Database"}, "values": {"bulk_modulus_in_GPa": 45, "shear_modulus_in_GPa": 10, "Young's_modulus_in_GPa": 29}, "notes_on_the_results": {"notes": ["Elastic constants in GPa (atoms relaxed under strains of about 1%): C₁₁ = 65.1, C₁₂ = 34.3, C₄₄ = 7.9.", "A polycrystal, by Hill's mean: bulk modulus 44.5 GPa, shear modulus 10.3 GPa, Young's modulus 28.8 GPa, Poisson's ratio 0.39.", "Held at the hybrid's lattice and not its own, and with its atoms relaxed, r²SCAN gives a bulk modulus of 44.6 GPa and a shear modulus of 10.0 GPa."]}, "run_times": {"this_calculation": ["r²SCAN relaxation in a fixed cell for the elastic constants, 3 runs (2 atoms, 7×7×7 k-mesh, 1 step): 2 to 7 s each on 4 vCPUs (Intel Xeon), summing to 12 s.", "r²SCANh relaxation in a fixed cell for the elastic constants, 2 runs (2 atoms, 5×5×5 k-mesh, 1 step): 16 to 21 s each on 16 vCPUs (AMD EPYC).", "r²SCAN single point for the elastic constants, 4 runs (2 atoms): from 2 s (5×5×5 k-mesh) to 6 s (7×7×7 k-mesh) on 4 vCPUs (Intel Xeon), summing to 15 s.", "Together these used 12 vCPU-minutes."]}}